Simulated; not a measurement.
{"formula": "MnHfSe4", "space_group": "P2/m", "property": "electric field gradients and quadrupole couplings", "method": {"name": "r²SCAN+rVV10", "program": "dft", "known_error": "In our tests on 74 crystals, none a known magnet or with a U, 83 quadrupole couplings lay typically 10% from the measured ones, but small ones can be far off, and in four salts with nearly degenerate d orbitals Fe's Mössbauer splittings were mostly 1.6 to 3 times too large."}, "notes": ["The gradients are for atoms at rest. Vzz is the tensor's principal value of largest size. A coupling is the size of eQVzz/h, for the isotope's tabulated quadrupole moment Q (Stone, IAEA, INDC(NDS)-0833, 2021). A site's number counts its element's sites in the structure's order.", "Spin–orbit coupling is left out, which can move the gradients at and beside Hf. In our tests it moved some heavy elements' by next to nothing, and Bi's in Bi₂Se₃ by over half.", "The gradients are those of the magnetic state, whose order, uneven filling of the orbitals or slight distortion can give a site a gradient or an asymmetry that the structure's symmetry forbids. Where it makes a site's atoms differ, the largest is given. An NQR line leaves out the hyperfine field of that order, which would split it.", "The remaining notes are on the crystal's structure and ground state.", "r²SCAN+rVV10 can give a metal moments that are too large, or that the real one lacks, and can choose the wrong order."], "caution": "Some of these results are doubtful; see the notes after them.", "values": {"sites": {"Mn": {"Vzz_1e21_V_per_m2": 1.59, "asymmetry": 0.48, "Vzz_axis": "at 66° to its shortest bond (to Se)", "isotope": "55Mn", "quadrupole_coupling_size_MHz": 12.7, "highest_NQR_line_MHz": 3.65}, "Hf": {"Vzz_1e21_V_per_m2": -4.2, "asymmetry": 0.9, "isotope": "177Hf", "quadrupole_coupling_size_MHz": 342, "highest_NQR_line_MHz": 66.9}, "Se1": {"Vzz_1e21_V_per_m2": 19.5, "asymmetry": 0.09}, "Se2": {"Vzz_1e21_V_per_m2": -20.6, "asymmetry": 0.08}}}, "structure": {"cell": {"a": 6.256, "b": 3.669, "c": 6.072, "beta": 90.54}, "sites": [["Mn", "1a", 0, 0, 0], ["Hf", "1e", 0.5, 0.5, 0], ["Se", "2m", 0.3185, 0, 0.7443], ["Se", "2n", 0.1489, 0.5, 0.2397]], "relaxed_in": "r²SCAN+rVV10", "starting_structure": "a calculated one from the Alexandria database"}, "ground_state": {"method": "r²SCAN+rVV10", "program": "dft", "energy_above_hull_meV_per_atom": 55, "magnetic_order": "antiferromagnetic", "kind_of_order_is_decided_in_this_method": false}, "notes_on_the_results": {"notes": ["By Löwdin's projections, Mn's d orbitals hold 5.43 electrons, and dxy + dx²−y² − (dxz + dyz)/2 − dz² is 0.00, with z along the axis of Vzz. These counts move charge from anions to cations, so they compare only between sites with like neighbours, and to about 0.03 electron. A positive imbalance makes Vzz more positive, but uneven p orbitals, which aren't counted, often outweigh it.", "At Hf, Se1 and Se2, a coarser mesh of k-points may change the gradient by up to a quarter, or by 0.04 × 10²¹ V/m² where it is small.", "Where the asymmetry is near 1, Vzz's sign and axis say little.", "The remaining notes are on the crystal's structure and ground state.", "The magnetic order is undecided, since the lowest states are too close to rank with confidence.", "The ground state's bands, in r²SCAN+rVV10, touch or overlap only slightly, and that functional can close a real gap.", "Spin–orbit coupling takes the ground state's density of states at the Fermi level from 0.04 to 0.16 per eV per atom."]}, "run_times": {"this_property": ["r²SCAN+rVV10 single point with electric field gradients, 2 runs (12 atoms, spin-polarised): 38 s (324 k-points) and 76 s (728 k-points) on 16 vCPUs (AMD EPYC).", "r²SCAN+rVV10 single point (12 atoms, 324 k-points, spin-polarised): 46 s on 16 vCPUs (AMD EPYC).", "Together these used 43 vCPU-minutes."]}}